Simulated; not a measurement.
{"formula": "CaZrO3", "space_group": "R3c", "property": "Raman spectrum", "method": {"name": "harmonic modes at Γ, from force constants, Born charges and Raman tensors by perturbation theory in r²SCAN, with Placzek's formula for a powder's areas at 532 nm and 300 K, off resonance", "program": "The DFT code, with our own scripts for the modes, their symmetries and their areas", "known_error": "In our tests on 40 insulators, half of 110 measured Raman lines were met within 1.4%, and nine in ten within 7%; the line of largest area was the one that is measured strongest in 8 of 10 crystals (whose spectra we took from memory), and no efficiency was set against a measured one."}, "notes": ["Strongest means of largest area. Widths aren't calculated, and a narrow line may stand taller.", "Only a few kinds of bond are examined in naming a mode's motion, so it may also stretch others.", "Polar modes are given at their transverse frequencies, with only the Raman area that is scattered within about 15 cm⁻¹ of those. Their longitudinal and oblique waves scatter at other frequencies, and are left out of the lines, the total and the shares.", "Stability away from Γ wasn't calculated.", "The remaining notes are on the crystal's structure and ground state.", "The gap in r²SCAN is typically 20 to 30% too narrow, by our tests."], "caution": "Some of these results are doubtful; see the notes after them.", "values": {"lines_allowed_by_symmetry": 13, "strongest_line_cm-1": 504, "strongest_line_percent_of_area": 16, "strongest_line_efficiency_1e-9_per_cm_per_sr": 69, "total_efficiency_1e-9_per_cm_per_sr": 430, "lines": [{"frequency_cm-1": 190, "symmetry": "E", "area_percent_of_strongest": 5, "kinetic_energy_and_motion": "O 77%, Ca 17%"}, {"frequency_cm-1": 201, "symmetry": "A1", "area_percent_of_strongest": 5, "kinetic_energy_and_motion": "Ca 74%, O 18%"}, {"frequency_cm-1": 216, "symmetry": "E", "area_percent_of_strongest": 100, "kinetic_energy_and_motion": "Ca 41%, Zr 39%, O 20%"}, {"frequency_cm-1": 238, "symmetry": "E", "area_percent_of_strongest": 27, "kinetic_energy_and_motion": "Ca 43%, O 38%, Zr 18%"}, {"frequency_cm-1": 250, "symmetry": "E", "area_percent_of_strongest": 47, "kinetic_energy_and_motion": "O 50%, Ca 32%, Zr 17%"}, {"frequency_cm-1": 250, "symmetry": "A1", "area_percent_of_strongest": 66, "kinetic_energy_and_motion": "O 57%, Zr 40%"}, {"frequency_cm-1": 298, "symmetry": "E", "area_percent_of_strongest": 21, "kinetic_energy_and_motion": "Ca 37%, O 35%, Zr 28%"}, {"frequency_cm-1": 326, "symmetry": "E", "area_percent_of_strongest": 57, "kinetic_energy_and_motion": "O 60%, Zr 33%"}, {"frequency_cm-1": 332, "symmetry": "A1", "area_percent_of_strongest": 31, "kinetic_energy_and_motion": "O 99%"}, {"frequency_cm-1": 425, "symmetry": "E", "area_percent_of_strongest": 75, "kinetic_energy_and_motion": "O 100%"}, {"frequency_cm-1": 504, "symmetry": "A1", "area_percent_of_strongest": 100, "kinetic_energy_and_motion": "O 98%; stretches Zr–O"}, {"frequency_cm-1": 508, "symmetry": "E", "area_percent_of_strongest": 27, "kinetic_energy_and_motion": "O 98%; stretches Zr–O"}, {"frequency_cm-1": 544, "symmetry": "E", "area_percent_of_strongest": 55, "kinetic_energy_and_motion": "O 95%; stretches Zr–O"}], "optical_modes_by_where_symmetry_allows_them": {"Raman and infrared": "4A1 + 9E", "neither Raman nor infrared": "5A2"}, "mean_electronic_permittivity": 4.14}, "structure": {"cell": {"a": 5.653, "c": 14.361}, "sites": [["Ca", "6a", 0, 0, 0], ["Zr", "6a", 0, 0, 0.2253], ["O", "18b", 0.075, 0.3481, 0.2942]], "relaxed_in": "r²SCAN", "starting_structure": "a calculated one from the Open Quantum Materials Database"}, "ground_state": {"method": "r²SCAN", "program": "dft", "energy_above_hull_meV_per_atom": 12, "magnetic_order": "none"}, "notes_on_the_results": {"notes": ["The line at 216 cm⁻¹ is 100% as strong as the strongest, so a small error could make them change places.", "In the vibration at 504 cm⁻¹, with the largest move of an atom taken as 0.1 Å, the first-order changes of length include −0.08 to +0.10 Å for Zr–O (2.05 to 2.17 Å long, and changing most at 2.05) and −0.04 to −0.02 Å for Ca–O (2.34 to 2.47 Å long, and changing most at 2.47).", "The remaining notes are on the crystal's structure and ground state.", "The crystal lies 12 meV per atom above another structure of this formula, a measured one (COD 1532747) in space group Pnma."]}, "run_times": {"this_property": ["r²SCAN DFPT Γ-point phonons, permittivity and Born charges with their ground state (10 atoms, 4×4×4 k-mesh, further k-points of its own for the field's response): 15 s on 16 vCPUs (AMD EPYC).", "r²SCAN DFPT Raman tensors and χ⁽²⁾ with their ground state (10 atoms, 3×3×3 k-mesh, 4×4×4 k-mesh for the density and further k-points of its own for the field's response): 24 s on 16 vCPUs (AMD EPYC).", "Together these used 10 vCPU-minutes."]}}